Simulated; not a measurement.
{"series": "Adsorption of NH3 on bixbyite In₂O₃(111), beyond DFT", "what_changes": "how the surface is ended", "about": "These values are gathered from the members' own records, and the series may have further members that aren't given here. A pair of members is compared in the methods that have both. The methods disagree on it if two put it in opposite orders, each by more than any stated margin, and it's otherwise too close to tell if one is within that margin. Signs are counted likewise. A percentage is null where the mean size is within the margin. Agreement between methods doesn't show that they're right.", "quantities": [{"quantity": "adsorption energy, in eV", "methods_and_checks": ["Plane-wave PAW DFT, with one adsorbate in a periodic slab's cell. A learned potential proposed the poses, r²SCAN+rVV10 relaxed the best, and the other functionals took its lowest structure, which they relaxed again on metals and left as it was elsewhere, so another form may be lower in them. Each value is for the lowest structure found in which the adsorbate stays whole, counted from the clean slab and the free adsorbate, and is negative for binding. A member that reacted in every start, or in effect in its lowest structure, is missing. Reactions weren't searched for and no barrier was calculated, so a member with no remark on a lower product may be only metastable too. Members can also differ in their cell, as each one's coverage shows, and unlike surfaces in their slab's thickness and in how fully they're ended. The methods beyond DFT are single points on r²SCAN+rVV10's structures. The RPA takes the whole slab and PBEsol's orbitals, and rSE adds renormalised single excitations. A CCSD(T)-corrected value is RPA+rSE's on the slab, or failing that r²SCAN+rVV10's, plus CCSD(T)'s difference from it on a capped cluster."], "members": [{"member": "bare bixbyite In₂O₃(111)", "note": "0.6 per nm²; N bonded to the surface's In at 2.33 Å; in RPA+rSE its class passed our check against measurements", "RPA+rSE": -1.01, "RPA": -0.96, "r²SCAN+rVV10": -1.1, "rev-vdW-DF2": -0.95, "RPBE-D3": -0.85, "HSE06-D3": -1.05, "ωB97M-V": -1.07}, {"member": "fluorinated bixbyite In₂O₃(111), with 3.4 bridging F per nm²", "note": "0.6 per nm²; N bonded to the surface's In at 2.29 Å, hydrogen-bonded; in r²SCAN+rVV10 its class is unchecked against measurements; in RPA+rSE its class is unchecked against measurements", "RPA+rSE": -1.25, "RPA": -1.19, "r²SCAN+rVV10": -1.34, "rev-vdW-DF2": -1.19, "RPBE-D3": -1.05, "HSE06-D3": -1.32, "ωB97M-V": -1.3}, {"member": "hydroxylated bixbyite In₂O₃(111), with 3.4 bridging OH per nm²", "note": "0.6 per nm²; N bonded to the surface's In at 2.29 Å, hydrogen-bonded; in r²SCAN+rVV10 its class is unchecked against measurements; in RPA+rSE its class is unchecked against measurements", "RPA+rSE": -1.04, "RPA": -0.96, "r²SCAN+rVV10": -1.12, "rev-vdW-DF2": -0.99, "RPBE-D3": -0.89, "HSE06-D3": -1.1, "ωB97M-V": -1.08}], "agreement": {"margin": 0.05, "all methods": {"on_each_member's_sign": {"agree": 3, "disagree": 0}, "on_each_pair's_order": {"agree": 2, "disagree": 0, "too_close_to_tell": 1}}, "RPA against RPA+rSE": {"on_each_member's_sign": {"agree": 3, "disagree": 0}, "on_each_pair's_order": {"agree": 2, "disagree": 0, "too_close_to_tell": 1}, "mean_difference": 0.0633, "mean_absolute_difference_as_percent_of_the_mean_size": 5.8, "mean_absolute_difference_in_changes_between_members_as_percent_of_their_mean_size": 12.5}, "r²SCAN+rVV10 against RPA+rSE": {"on_each_member's_sign": {"agree": 3, "disagree": 0}, "on_each_pair's_order": {"agree": 2, "disagree": 0, "too_close_to_tell": 1}, "mean_difference": -0.0867, "mean_absolute_difference_as_percent_of_the_mean_size": 7.9, "mean_absolute_difference_in_changes_between_members_as_percent_of_their_mean_size": 4.2}, "rev-vdW-DF2 against RPA+rSE": {"on_each_member's_sign": {"agree": 3, "disagree": 0}, "on_each_pair's_order": {"agree": 2, "disagree": 0, "too_close_to_tell": 1}, "mean_difference": 0.0567, "mean_absolute_difference_as_percent_of_the_mean_size": 5.2, "mean_absolute_difference_in_changes_between_members_as_percent_of_their_mean_size": 4.2}, "RPBE-D3 against RPA+rSE": {"on_each_member's_sign": {"agree": 3, "disagree": 0}, "on_each_pair's_order": {"agree": 2, "disagree": 0, "too_close_to_tell": 1}, "mean_difference": 0.17, "mean_absolute_difference_as_percent_of_the_mean_size": 15.5, "mean_absolute_difference_in_changes_between_members_as_percent_of_their_mean_size": 20.8}, "HSE06-D3 against RPA+rSE": {"on_each_member's_sign": {"agree": 3, "disagree": 0}, "on_each_pair's_order": {"agree": 2, "disagree": 0, "too_close_to_tell": 1}, "mean_difference": -0.0567, "mean_absolute_difference_as_percent_of_the_mean_size": 5.2, "mean_absolute_difference_in_changes_between_members_as_percent_of_their_mean_size": 12.5}, "ωB97M-V against RPA+rSE": {"on_each_member's_sign": {"agree": 3, "disagree": 0}, "on_each_pair's_order": {"agree": 2, "disagree": 0, "too_close_to_tell": 1}, "mean_difference": -0.05, "mean_absolute_difference_as_percent_of_the_mean_size": 4.5, "mean_absolute_difference_in_changes_between_members_as_percent_of_their_mean_size": 8.3}}}]}